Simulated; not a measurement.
{"formula": "Ag3CrF6", "space_group": "R-3c", "property": "lattice thermal conductivity", "of": {"temperature_K": 300}, "method": {"name": "the phonons' Boltzmann equation with three-phonon, four-phonon and isotope scattering but none by spins, and wave-like tunnelling between branches, on forces from r²SCAN+U", "program": "The DFT code, phono3py 4.13 and FourPhonon 1.3, with our own scripts for the force constants", "known_error": "In our tests near 300 K, some in PBEsol, crystals that were too anharmonic for this method or had imaginary modes came out at 0.3 to 4 times the measured value."}, "notes": ["The crystal is taken as perfectly ordered, and any mixing of its elements on one kind of site, as in a solid solution, would usually lower the conductivity, and greatly if their masses differ widely.", "The forces are those of the ferromagnetic state that was calculated, at 0 K. Heat that the spins carry is left out, and so is their scattering of phonons. That scattering would lower the lattice's part, above all where the spins are disordered. In our test at 300 K, MnF₂, MnO and MnTe, and NiO and Fe₂O₃ with a U, came out at 0.7 to 1.4 times their measured conductivities, but Cr₂O₃ at 3.4 times.", "Wavevectors q are in the reciprocal axes of the conventional cell.", "The remaining notes are on the crystal's structure and ground state.", "In our tests on five chlorides and bromides, the gap in r²SCAN with a U was up to 1.5 eV too narrow. We have tested no fluoride, whose gap may be several eV too narrow.", "r²SCAN+U can choose the wrong magnetic order, or give one to a crystal that really has none."], "caution": "Some of these results are doubtful; see the notes after them.", "values": {"conductivity_W_per_m_K": null}, "structure": {"cell": {"a": 9.554, "c": 11.011}, "sites": [["Ag", "18e", 0.3476, 0, 0.25], ["Cr", "6b", 0, 0, 0], ["F", "36f", 0.0312, 0.1807, 0.4038]], "relaxed_in": "r²SCAN+U (U = 1 eV on Cr)", "starting_structure": "a calculated one from the Alexandria database"}, "ground_state": {"method": "r²SCAN+U", "program": "dft", "energy_above_hull_meV_per_atom": 26, "magnetic_order": "ferromagnetic", "kind_of_order_is_decided_in_this_method": false}, "notes_on_the_results": {"notes": ["The conductivity isn't settled, since at 300 K the calculated widths of its phonons are on average 28.9% of their frequencies, counting none as over 100%, and we trust this perturbation theory only up to 8%. Without four-phonon scattering, whose calculated rates are unsure once they are so high, the mean width would be 15.8%. The fitted force constants give no imaginary phonon.", "The solution itself came to 0.58 W/(m K), as a mean over directions. That and the figures below may be far off, and count as no values. In our tests, crystals that were too anharmonic mostly came out at 0.4 to 0.9 times their measured conductivities, but CuI at 4 times. The force constants were fitted to the forces in 70 randomly displaced supercells, with Born charges found by perturbation theory with PBEsol+U, on the crystal as relaxed in that, with a U of 2.8 eV on Cr.", "By direction, the solution came to 0.62 W/(m K) in the plane of a and b, and 0.49 along c.", "The heat capacity is 2.54 MJ/(m³ K). In displacements as large as classical thermal motion's, the cubic forces are 24% of the harmonic ones. The strongest bonds set that figure, which says little of a loosely held atom. Over all the modes, most of which carry little heat, the phonons' widths are on average 28.9% of their frequencies, and would be 15.8% without four-phonon scattering. Four-phonon collisions make 47% of the scattering of those that carry the heat.", "Half of the heat is carried by phonons below 64 cm⁻¹, and nine tenths below 498, in a spectrum that reaches 563 and whose widest gap runs from 318 to 419. Half is carried by free paths of over 0.30 nm, in modes that hold 6.9% of the heat capacity. Half is carried by phonons that are faster than 1.0 km/s, and half by those that live longer than 0.28 ps. These medians follow whichever modes still carry the heat, so more scattering can raise them.", "By frequency, in steps of 100 cm⁻¹ from zero, the shares of the heat are 63, 12, 10, 2, 4 and 10%. By branch, counted from the lowest at each wavevector, the first 6 carry 16, 11, 8, 5, 3 and 2%, and the other 54 together 56%.", "These are the 8 modes with the largest shares of the heat on this mesh of 375 wavevectors, each with its number of equivalent wavevectors, its frequency, speed and lifetime, and their joint share: branch 3 at q = (1/5, 0, 0), ×6, 27 cm⁻¹, 3.0 km/s, 0.90 ps, 3.3%; branch 1 at q = (1/5, 0, 1/5), ×6, 12 cm⁻¹, 1.4 km/s, 5.4 ps, 3.1%; branch 1 at q = (1/5, 0, 0), ×6, 9 cm⁻¹, 1.3 km/s, 2.5 ps, 1.6%; branch 3 at q = (0, 0, 1/5), ×2, 15 cm⁻¹, 2.3 km/s, 2.6 ps, 1.4%; branch 1 at q = (0, 0, 1/5), ×2, 8 cm⁻¹, 1.4 km/s, 7.1 ps, 1.3%; branch 2 at q = (0, 0, 1/5), ×2, 8 cm⁻¹, 1.4 km/s, 7.1 ps, 1.3%; branch 4 at q = (0, 1/5, 1/5), ×6, 32 cm⁻¹, 2.6 km/s, 0.61 ps, 1.3%; branch 2 at q = (1/5, 0, 0), ×6, 10 cm⁻¹, 1.2 km/s, 2.1 ps, 1.3%. The modes nearest Γ also stand for the longer waves that the mesh misses, so their shares, and those of the lowest frequencies, depend on the mesh. The four-phonon rates are sampled at random, so the lifetime and share of a mode that is scattered mostly that way can be far off.", "It would be 23% higher without four-phonon scattering, the same with one isotope of each element, and the same by relaxation times. Tunnelling between modes gives 80% of it, or 0.46 W/(m K), which is left out of the shares of the heat above. In grains of 100 nm, whose walls scatter every phonon, it is 0.57 W/(m K), or 98% as much. That includes 0.46 W/(m K) of tunnelling, which was calculated again with the walls' scattering added to the modes' widths. Of the heat in those grains, tunnelling aside, half is carried below 65 cm⁻¹ and nine tenths below 499, and the lowest three branches carry 34%. With tunnelling, the conductivity within such a grain is 0.62 W/(m K) along a, 0.62 along b and 0.49 along c. Tunnelling isn't calculated again for the mean values without four-phonon scattering and with one isotope of each element, but is held at 0.46 W/(m K).", "By the fitted force constants, the lowest optical mode at Γ is 31 cm⁻¹, with 70% of its kinetic energy on Ag, 17% on F and 13% on Cr; and the lowest mode of the waves that double the cell, at q = (0, 1/2, 1), is 24 cm⁻¹, moving the atoms mostly perpendicular to c, with 71% of its kinetic energy on Ag and 20% on F. Under 40 cm⁻¹ the fit can be off by tens of cm⁻¹, and can hide a weak instability. A mode can be low because its atoms are heavy, so these shares needn't show which atom is held most loosely.", "At 300 K its phonons are strongly damped. Heat then also shifts their frequencies, which is left out, and can change the value by a third or more.", "A separate calculation of its harmonic spectrum, by frozen waves, found no imaginary mode at its own wavevectors.", "The remaining notes are on the crystal's structure and ground state.", "The magnetic order is undecided, since the lowest states are too close to rank with confidence.", "The gap depends on the order: in r²SCAN+U and on the same k-points, another state, with opposed spins and no net moment, has a gap that is 0.06 eV wider."]}, "run_times": {"this_property": ["Drawing of randomly displaced supercells: 2 s on 4 vCPUs (AMD EPYC).", "r²SCAN+U single point, 74 runs (spin-polarised): from 20 s (80 atoms, 4 k-points) to 2.0 min (100 atoms, 12 k-points) on 16 vCPUs (AMD EPYC), summing to 60 min.", "PBEsol+U single point, 2 runs (20 atoms, spin-polarised): 13 s (32 k-points) and 24 s (175 k-points) on 4 vCPUs (AMD EPYC).", "PBEsol+U relaxation (20 atoms, 32 k-points, spin-polarised, 14 steps): 49 s on 4 vCPUs (AMD EPYC).", "PBEsol+U relaxation (20 atoms, 54 k-points, spin-polarised, 2 steps): 10 s on 16 vCPUs (AMD EPYC).", "PBEsol+U single point with band energies, 3 runs (20 atoms, 175 k-points, spin-polarised): from 11 s (bands at 10 k-points) to 19 s (bands at 41 k-points) on 16 vCPUs (AMD EPYC), summing to 42 s.", "PBEsol+U DFPT permittivity and Born charges with their ground state (20 atoms, 100 k-points, further k-points of its own for the field's response, spin-polarised): 61 s on 16 vCPUs (AMD EPYC).", "phono3py and FourPhonon, phonon Boltzmann transport with three-phonon scattering and randomly sampled four-phonon processes, after a fit of force constants to given forces (20 atoms, 375 three-phonon q-points): 6.7 min on 16 vCPUs (AMD EPYC).", "Together these used 18 vCPU-hours."]}}